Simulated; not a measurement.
{"formula": "Cu3AsTe4", "space_group": "I-42m", "property": "relaxed structure and formation energy", "method": {"name": "r²SCAN+rVV10", "program": "dft", "known_error": "On compounds with a large volume per atom in our tests, it missed measured formation enthalpies by 0.06 eV per atom and volumes by 1.7% on average. Its competing phases and elements may have used one too. Put on one zero, their energies agreed within 0.13 meV per atom in nine of ten, but about one magnetic run in fifty ended in another state."}, "notes": ["A learned potential took the relaxation's first steps, and DFT finished it. No distortion of lower symmetry was looked for, except any that an order of spins or orbitals brings, so the crystal may be unstable against one.", "The values with spin–orbit coupling rest on a further run, with no atom moved. All the others leave it out.", "The hull is built from a list of measured and predicted phases of these elements, in the same method. Most of those were relaxed by a learned potential and then loosely by DFT, which in a few left the potential's cell as it was.", "In our tests the cohesive energies of 22 transition metals missed by 0.4 eV per atom on average, and a compound carries its elements' errors in proportion.", "The states at the Fermi level are averaged over about 0.1 eV.", "A label such as Cu1 counts that element's sites, in the structure's order.", "The formation energy is relative to fcc Cu, grey As and trigonal Te.", "r²SCAN+rVV10 puts Cu's and Ag's filled d levels too high, so such a compound's gap is typically 0.6 to 1.1 eV too narrow, and can close."], "values": {"formation_energy_eV_per_atom": -0.041, "energy_above_hull_meV_per_atom": 13, "cohesive_energy_eV_per_atom": 3.22, "band_gap_eV": 0.0, "states_at_fermi_level_per_eV_per_atom": 0.28, "unenhanced_sommerfeld_coefficient_mJ_per_K2_per_mol_of_atoms": 0.66, "density_g_per_cm3": 6.18, "volume_Å3_per_atom": 26.07, "magnetic_order": "none", "formation_energy_with_spin_orbit_eV_per_atom": -0.038, "band_gap_with_spin_orbit_eV": 0.0, "states_at_fermi_level_with_spin_orbit_per_eV_per_atom": 0.26, "dimensions_of_bonding": 3, "is_polar": false, "nearest_neighbours_Å": {"Cu–Te": 2.52, "As–Te": 2.68}, "neighbours": {"Cu1": "4 Te at 2.55 Å [CuTe₄ tetrahedron, angles 105 to 112°]", "Cu2": "4 Te at 2.52 Å [CuTe₄ tetrahedron]", "As": "4 Te at 2.68 Å", "Te": "3 Cu (2 at 2.52 and 1 at 2.55 Å) and 1 As at 2.68 Å"}, "lowest_mixture_of_other_formulas": [{"formula": "Cu5Te4", "space_group": "Pmm2", "share_of_atoms": 0.562, "formation_energy_eV_per_atom": -0.076, "structure_is_from": "our own calculations"}, {"formula": "As2Te3", "space_group": "C2/m", "share_of_atoms": 0.312, "formation_energy_eV_per_atom": -0.007, "structure_is_from": "the Materials Project"}, {"formula": "CuTe", "space_group": "Pmmn", "share_of_atoms": 0.125, "formation_energy_eV_per_atom": -0.069, "structure_is_from": "the Materials Project"}], "energy_above_that_mixture_meV_per_atom": 13}, "structure": {"cell": {"a": 5.956, "c": 11.759}, "sites": [["Cu", "2a", 0, 0, 0], ["Cu", "4d", 0, 0.5, 0.25], ["As", "2b", 0, 0, 0.5], ["Te", "8i", 0.24, 0.24, 0.132]], "relaxed_in": "r²SCAN+rVV10", "before_relaxation": {"source": "a calculated one from the Alexandria database", "space_group": "I-42m", "cell": {"a": 6.044, "c": 11.939}, "sites": [["Cu", "2a", 0, 0, 0], ["Cu", "4d", 0, 0.5, 0.25], ["As", "2b", 0, 0, 0.5], ["Te", "8i", 0.2392, 0.2392, 0.132]]}}, "notes_on_the_results": {"notes": ["An estimate puts this formula's other structure higher. It rests on a stored DFT result in the DFT code's r²SCAN, shifted by a fit to the scale of the DFT code's r²SCAN+rVV10. Only the shift depends on a structure that a learned potential relaxed. The nearest is in space group Pmn2_1, and is estimated to lie about 10 meV per atom higher.", "The relaxed crystal is itself among the listed phases, one built by analogy with a form of Cu₃AsSe₄.", "No lower state came from starting with parallel spins.", "It has no gap, as the valence and conduction bands overlap, by at least 0.69 eV.", "With spin–orbit coupling it has no gap, as the valence and conduction bands overlap by at least 0.66 eV. Without it there is none, as they overlap by at least 0.69 eV. The two overlaps come from different k-points, so a change in them needn't all be the coupling's."]}, "run_times": {"relaxation_and_ground_state": ["The learned potential PET-MAD, first guess at the structure, which DFT may not use (8 atoms): 12 s on 4 vCPUs (Intel Xeon).", "r²SCAN+rVV10 single point, 5 runs (8 atoms): from 13 s (147 k-points, light settings) to 23 s (75 k-points, spin-polarised) on 4 vCPUs, summing to 85 s.", "r²SCAN+rVV10 relaxation (8 atoms, 200 k-points, 5 steps): 47 s on 4 vCPUs (Intel Xeon Platinum 8124M).", "r²SCAN+rVV10 single point with band energies, 4 runs (8 atoms, 245 k-points): from 17 s (bands at 21 k-points) to 2.4 min (bands at 302 k-points) on 4 vCPUs, summing to 4.2 min.", "r²SCAN+rVV10 single point with density of states (8 atoms, 5×5×5 k-mesh, 10×10×10 k-mesh for the density of states): 26 s on 4 vCPUs (Intel Xeon 6975P-C).", "r²SCAN+rVV10+SOC single point with density of states (8 atoms, 5×5×5 k-mesh, 10×10×10 k-mesh for the density of states): 1.8 min on 4 vCPUs (Intel Xeon 6975P-C).", "r²SCAN+rVV10+SOC single point with band energies (8 atoms, 5×5×5 k-mesh, bands at 11 k-points): 31 s on 16 vCPUs (AMD EPYC).", "Together these used 43 vCPU-minutes."]}}